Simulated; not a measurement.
{"formula": "Ba12Cl5F19", "space_group": "P-62m", "property": "Bader charges", "method": {"name": "r²SCAN, with Bader's analysis of the density", "program": "our DFT code", "known_error": "In our tests on over 100 crystals, our DFT code's and VASP's mean charges of an element differed by 0.01 e in the median, and by about 0.3 e at most, in perchlorates, where our DFT code's match a calculation with all the electrons."}, "notes": ["A Bader charge is not an oxidation state: in a salt it's usually smaller, and in an alloy it also counts how the atoms share the space.", "Our own script averages the atoms' charges, and gives any maximum of the density on a bond between two like atoms of a non-metal or metalloid to those atoms.", "The remaining notes are on the crystal's structure and ground state.", "The gap of a halide in r²SCAN is typically 25 to 35% too narrow, by our tests."], "values": {"mean_charges_e": {"Ba": 1.69, "Cl": -0.82, "F": -0.85}, "mean_basin_volumes_Å3": {"Ba": 23.8, "Cl": 31.4, "F": 15.2}}, "structure": {"cell": {"a": 14.08, "c": 4.266}, "sites": [["Ba", "3f", 0.178, 0, 0], ["Ba", "3f", 0.6267, 0, 0], ["Ba", "6k", 0.1662, 0.4755, 0.5], ["Cl", "2c", "1/3", "2/3", 0], ["Cl", "3g", 0.8113, 0, 0.5], ["F", "1a", 0, 0, 0], ["F", "3f", 0.4386, 0, 0], ["F", "3g", 0.2797, 0, 0.5], ["F", "6j", 0.1823, 0.3759, 0], ["F", "6k", 0.1256, 0.6382, 0.5]], "relaxed_in": "r²SCAN", "starting_structure": "a calculated one from the Materials Project"}, "ground_state": {"method": "r²SCAN", "program": "our DFT code", "energy_above_hull_meV_per_atom": 5, "magnetic_order": "none"}, "run_times": {"this_property": ["Our DFT code, r²SCAN single point with Bader charges (36 atoms, 81 k-points): 29 s on 16 vCPUs (AMD EPYC)."]}}